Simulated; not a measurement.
{"fragment": "Co(CO)2", "formula": "CoC2O2", "face": "Co(0001)", "about": "Part of a network of reactions for the thermal atomic layer deposition of Co on itself. The slab was cut from the crystal at rev-vdW-DF2's lattice (a = 2.478, c = 4.003 Å), and is 6.0 Å thick, with its lowest 50% of atoms held. It's a magnet in rev-vdW-DF2, with up to 1.7 μB on an atom, and the learned potentials that proposed its structures take no spin. In rev-vdW-DF2's tests of this slab with Cl, CO and an adatom, a finer k-mesh than the energies' moved an energy of adsorption by up to 0.02 eV (1.2%), a wider cell (where the site was the same) by 0.01 eV (0.7%), and more held layers by 0.02 eV (0.9%), where the percentages are of those energies' mean size. r²SCAN+rVV10 makes the clean slab a stronger magnet than rev-vdW-DF2 does (1.80 μB an atom against 1.67), and can stand apart on it: counted from CH₄ and H₂, it puts a C atom 0.67 eV higher, against at most 0.13 on the pure metals without spin.", "method": "Plane-wave PAW DFT. rev-vdW-DF2 made the structures and vibrations, from starts that learned potentials proposed, and r²SCAN+rVV10, optB88-vdW and RPBE are single points on those structures. optB88-vdW is close kin to rev-vdW-DF2, so their agreement shows little, and RPBE has no dispersion, so it binds large fragments too weakly. A star marks what is adsorbed. Each fragment is alone in its cell on a clean face, where a film that grows is crowded and rough. Energies are electronic, with no zero-point energy unless they say so. The slab is Co64, with its lowest 32 atoms held, in a cell of 0.85 nm² by 22.5 Å, with a dipole correction. Its k-mesh is 2×2 shifted for structures and 3×3 shifted for energies, which are extrapolated from a Gaussian smearing of 0.2 eV. Each energy had a search for lower electronic states. rev-vdW-DF2's also tested for a magnet, and the other methods have spin only where it found one. Free molecules and solids were relaxed in rev-vdW-DF2 too, in cells and meshes of their own, and each method has one cutoff for them and the slab. Atoms count as bonded within 1.22 times the sum of their covalent radii plus 0.1 Å, and hollows of different stacking aren't told apart. Wavenumbers are with the slab held still, so by the reduced mass the stretch of a bond to one of its atoms is too low, by up to about half where that atom is much the lighter.", "search": "The learned potential PET-MAD relaxed 112 starts, which were made by docking it at random sites. It then tried 96 changes to the lowest. Another learned potential relaxed 144 more starts. DFT relaxed 5 of the proposed structures.", "known_errors": ["Against 9 binding energies of H, O and small molecules on Ru, Rh and Ir, derived from measurements, the mean absolute error was 0.33 eV (29% of the mean size) in rev-vdW-DF2, 0.49 (43%) in r²SCAN+rVV10, 0.33 (29%) in optB88-vdW and 0.29 (25%) in RPBE. In rev-vdW-DF2, all of them were too strong. RPBE's error is mostly that of NH₃ and two alkanes, which it binds too weakly or not at all. In rev-vdW-DF2, 7 differences between them of over 0.2 eV (0.61 on average) were 25% off, and 100% had the right sign. So rev-vdW-DF2 missed our pass mark (0.2 eV and 25%, with differences under 50% off and 85% right in sign). Trends between faces are barely tested. No measured case had a halogen, a precursor or a large ligand, or was on Mo or a compound.", "In all 26 whole reactions that were checked against tabulated enthalpies (of metal halides, carbonyls and RuO₄), all four methods put the way from the gaseous precursor to the film too far uphill, by a mean 1.6 to 1.9 eV a molecule (47% to 57% of the mean size). Their spread doesn't show this error, and how it's shared among the steps is unknown.", "A random 75 early fragments were searched again, about three times as hard and from another seed. In rev-vdW-DF2 that found a state over 0.1 eV lower (3% of a mean formation energy) in 6 of them, by at most 0.8 eV. The larger ones among them had had about 50 to 65 starts on PET-MAD, where later ones have 112."], "first_starts_that_became_something_else_on_PET-MAD": {"Co(CO)* + CO*": 1}, "formation_energy_eV": {"reaction": "Co(solid) + 2 CH4(g) + 2 H2O(g) → Co(CO)2* + 6 H2(g)", "rev-vdW-DF2": 2.86, "r²SCAN+rVV10": 3.61, "optB88-vdW": 2.74, "RPBE": 3.94, "range": "1.20 eV, 37% of their mean size (0.87 eV without RPBE)", "signs": "agree"}, "in_rev-vdW-DF2": {"bonded": "Co to 3 Co; C to 1 Co; C to 3 Co", "bonds_to_the_slab_Å": {"Co1–Co(s)": [2.3, 2.37, 2.39], "C2–Co(s)": [1.83], "C4–Co(s)": [1.87, 1.95, 1.96]}, "own_bonds_Å": {"Co1–C2": 1.9, "C2–O3": 1.19, "Co1–C4": 2.34, "Co1–O5": 1.95, "C4–O5": 1.26}, "bader_charge_e": -0.66, "bader_charges_e": {"Co1": 0.5, "C2": 0.64, "O3": -1.07, "C4": 0.34, "O5": -1.07}, "work_function_eV": {"clean": 5.21, "with_it": 5.39}, "d_band_centre_of_the_bonded_atoms_when_clean_eV": -1.39, "moment_of_the_cell_μB": {"clean": 106.89, "with_it": 105.86}, "largest_move_of_a_slab_atom_Å": 0.15, "wavenumbers_cm-1": "39 80 99 171 192 229 281 325 338 384 390 411 434 1384 1775", "poses_and_their_eV_above_it_on_the_structures_mesh": [["Co to 3 Co; C to 1 Co; C to 3 Co", 0.0], ["Co to 4 Co; C to 3 Co (×2)", 0.01], ["Co to 3 Co; C to 3 Co (×2); O to 1 Co", 0.07]], "structure_Å": "Co1 0.00 0.00 1.86; C2 1.82 -0.54 1.94; O3 2.49 -0.63 2.91; C4 -2.27 -0.01 1.30; O5 -1.84 0.10 2.48; Co(s) -1.04 -0.73 -0.05; Co(s) 1.49 -0.71 0.14; Co(s) 0.22 1.49 0.04; Co(s) -2.28 1.49 0.04; Co(s) -3.53 -0.69 0.09"}, "run_times": ["a search for a fragment's poses with the learned potential PET-MAD (69 atoms): 537 s on 16 vCPUs (AMD EPYC).", "relaxations with a learned potential, and not DFT (69 atoms): 27 s on one shared H100.", "rev-vdW-DF2 relaxation of a slab, 6 runs (64 to 69 atoms): 82 to 786 s each on 16 vCPUs (AMD EPYC, Intel Xeon).", "rev-vdW-DF2 single point on a slab, with a search for lower electronic states, 4 runs (64 to 69 atoms): 136 to 294 s each on 16 vCPUs (AMD EPYC, Intel Xeon).", "r²SCAN+rVV10 single point on a slab, with a search for lower electronic states, 2 runs (64 to 69 atoms): 241 to 434 s each on 16 vCPUs (AMD EPYC).", "optB88-vdW single point on a slab, with a search for lower electronic states, 2 runs (64 to 69 atoms): 169 to 277 s each on 16 vCPUs (AMD EPYC, Intel Xeon).", "RPBE single point on a slab, with a search for lower electronic states, 2 runs (64 to 69 atoms): 124 to 151 s each on 16 vCPUs (AMD EPYC).", "rev-vdW-DF2 force constants of an adsorbate by finite differences in the DFT code (69 atoms): 567 s on 16 vCPUs (AMD EPYC)."]}